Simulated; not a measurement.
{"formula": "ZrTe3O8", "space_group": "Ia-3", "property": "relaxed structure and ground state", "method": {"name": "PBE", "program": "dft", "in_general": "The crystal is relaxed with density functional theory in a plane-wave PAW code, using PBE, a GGA functional, with spin. DFT starts from a learned potential's guess (PET-MAD or PET-OMat) where that lies near the starting structure, and from the starting structure too where the guess goes far. A few collinear magnetic orders are tried wherever a moment survives, and the relaxation keeps the starting symmetry unless such an order lowers it. All this is at 0 K, for perfectly ordered crystals, without zero-point energy, spin–orbit coupling, a Hubbard U or long-range dispersion forces."}, "values": {"volume_Å3_per_atom": 16.34, "density_g_per_cm3": 5.1, "formation_energy_eV_per_atom": -1.609, "band_gap_eV": 3.75, "least_direct_gap_eV": 3.75, "magnetic_order": "none"}, "structure": {"cell": {"a": 11.619}, "sites": [["Zr", "8a", 0, 0, 0], ["Te", "24d", 0.1963, 0, 0.25], ["O", "16c", 0.1659, 0.1659, 0.1659], ["O", "48e", 0.0632, 0.1408, 0.5934]], "relaxed_in": "PBE", "starting_structure": "a measured one from the Crystallography Open Database", "before_relaxation": {"space_group": "Ia-3", "cell": {"a": 11.308}, "sites": [["Zr", "8a", 0, 0, 0], ["Te", "24d", 0.2064, 0, 0.25], ["O", "16c", 0.1707, 0.1707, 0.1707], ["O", "48e", 0.0621, 0.138, 0.6035]]}}, "measured": ["Measured at an unlisted temperature: a = 11.308 Å (Zeitschrift für Kristallographie - New Crystal Structures 218, 293, 2003; COD 8100418). The relaxed volume is 8.5% larger. In the measured cell, the relaxed fractional coordinates put every atom within 0.12 Å of its measured place."], "notes_on_the_results": {"notes": ["Relaxed ZrTe₃O₈: space group Ia-3, 48 atoms in the primitive cell, 16.34 Å³ per atom, 5.10 g/cm³", "Neighbours: Zr has 6 O at 2.10 Å [ZrO₆ octahedron]. Te has 4 O (2 at 1.89 and 2 at 2.19 Å, the nearest two 102° apart). O1 has 3 Te at 2.19 Å. O2 has 1 Te at 1.89 Å and 1 Zr at 2.10 Å (Te–O–Zr 136°).", "Formation energy: −1.609 eV per atom, from hcp Zr (space group P6_3/mmc), trigonal Te (space group P3_121) and O₂ molecules.", "Magnetism: no moments survive from a start with parallel spins.", "Band gap (PBE): 3.75 eV, direct, at Γ."]}, "run_times": {"this_calculation": ["The learned potential PET-MAD, first guess at the structure, which DFT may not use (48 atoms): 19 s on 4 vCPUs (AMD EPYC).", "PBE single point, 2 runs (48 atoms): 18 s (4×4×4 k-mesh) and 25 s (3×3×3 k-mesh, spin-polarised) on 4 vCPUs (AMD EPYC).", "PBE relaxation (48 atoms, 3×3×3 k-mesh, 7 steps): 12 s on 16 vCPUs (Intel Xeon).", "PBE single point with band energies (48 atoms, 3×3×3 k-mesh, bands at 8 k-points): 9 s on 16 vCPUs (AMD EPYC).", "PBE single point with band energies (48 atoms, 3×3×3 k-mesh, bands at 2 k-points): 11 s on 4 vCPUs (AMD EPYC).", "Together these used 10 vCPU-minutes."]}}